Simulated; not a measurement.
{"formula": "Li2Ca(CO3)2", "space_group": "R-3", "property": "band gap", "method": {"name": "HSE06, without phonons or spin–orbit coupling, but for the values that name the coupling", "program": "dft"}, "notes": ["HSE06's band edges were sought on its k-mesh, at points where the ground state's bands lie at or near their edges, and where its own levels pointed to a narrower gap. So a place that symmetry doesn't fix is usually taken from those bands, and is only rough.", "Coordinates of k are in the reciprocal axes of the conventional cell."], "values": {"band_gap_eV": 6.51, "gap_type": "indirect", "valence_top_at": "near k = (0.58, −0.18, 0.56)", "conduction_bottom_at": "zone-boundary point k = (0, 0, 1.5)", "least_direct_gap_eV": 7.09, "least_direct_gap_at": "near k = (0.27, −0.24, 1.44)", "band_gap_with_spin_orbit_eV": 6.51}, "structure": {"cell": {"a": 4.807, "c": 17.131}, "sites": [["Li", "6c", 0, 0, 0.2006], ["Ca", "3a", 0, 0, 0], ["C", "6c", 0, 0, 0.4203], ["O", "18f", 0.003, 0.2692, 0.4204]], "relaxed_in": "r²SCAN+rVV10", "starting_structure": "a calculated one, made by putting other elements into a structure from the Materials Project or the Crystallography Open Database and relaxing it with the learned potential PET-OMat"}, "ground_state": {"method": "r²SCAN+rVV10", "program": "dft", "energy_above_hull_meV_per_atom": 40, "band_gap_eV": 5.18, "magnetic_order": "none"}, "notes_on_the_results": {"notes": ["Spin–orbit coupling doesn't change the gap in r²SCAN on this structure, and so is taken not to change HSE06's."], "on_the_method": {"known_error": "In our tests on 19 crystals other than halides to which it gave over 6 eV, HSE06 missed the measured gap, mostly an edge of absorption, by 0.65 eV on average, and was usually too narrow."}}, "run_times": {"this_property": ["HSE06 single point with band energies (11 atoms, 4×4×4 k-mesh, bands at 2 k-points): 13 s on 16 vCPUs (Intel Xeon).", "r²SCAN single point, 2 runs (11 atoms): 6 s (81 k-points) and 10 s (320 k-points) on 4 vCPUs (Intel Xeon).", "r²SCAN single point with band energies, 3 runs (11 atoms, 81 k-points): from 8 s (bands at 38 k-points) to 13 s (bands at 140 k-points) on 4 vCPUs (Intel Xeon), summing to 31 s.", "r²SCAN+SOC single point with band energies (11 atoms, 81 k-points, with a search for the band edges over many further k-points): 17 s on 16 vCPUs (Intel Xeon).", "Together these used 11 vCPU-minutes.", "Of these, the runs added for a study of the band edges with spin–orbit coupling (methods run: r²SCAN, r²SCAN+SOC) used 7.7 vCPU-minutes.", "A calculation may also rest on runs that weren't added for it."]}}